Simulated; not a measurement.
{"formula": "Tl2GeO3", "space_group": "Cmc2_1", "property": "spin–orbit splittings at the band edges", "method": {"name": "r²SCAN with spin–orbit coupling", "program": "dft", "known_error": "In our tests on 11 semiconductors with no atom heavier than tellurium, r²SCAN's split-off energies were typically 5% under the measured ones (in Carrier and Wei, arXiv:cond-mat/0403409), while its gaps are usually too narrow, and its spin splittings have had only one test against measurement (Sakano et al., arXiv:1205.3005)."}, "notes": ["The bands, and so the gap, were made self-consistent with spin–orbit coupling, with no atom moved.", "Coordinates of k are in the reciprocal axes of the conventional cell.", "The remaining notes are on the crystal's structure and ground state.", "The gap in r²SCAN+rVV10 is typically 20 to 30% too narrow, by our tests.", "With spin–orbit coupling a gap in r²SCAN+rVV10 is usually too narrow, so it needn't be nearer the real one than the gap without."], "structure": {"cell": {"a": 15.746, "b": 5.45, "c": 4.971}, "sites": [["Tl", "8b", 0.1617, 0.2326, 0], ["Ge", "4a", 0, 0.3117, 0.4709], ["O", "4a", 0, 0.3814, 0.1136], ["O", "8b", 0.0971, 0.1826, 0.542]], "relaxed_in": "r²SCAN+rVV10", "starting_structure": "a calculated one from the Alexandria database"}, "values": {"r²SCAN_gap_without_the_coupling_eV": 2.79, "r²SCAN_gap_with_the_coupling_eV": 2.67, "valence_top_at": "near k = (0.02, 0.02, 0.4)", "conduction_bottom_at": "Γ", "valence_spin_splitting_meV": 1, "conduction_spin_splitting_meV": 0, "conduction_spin_splitting_coefficient_α_eV_Å": 0.12}, "ground_state": {"method": "r²SCAN+rVV10", "program": "dft", "energy_above_hull_meV_per_atom": 5, "magnetic_order": "none"}, "notes_on_the_results": {"notes": ["Without the coupling, neither edge is a threefold level that lies clear of the other bands, so no split-off energy is given.", "Spins at the valence edge: the band's two branches lie within 1 meV of each other. The edge lies 0.134 Å⁻¹ from the zone-boundary point k = (0, 0, 0.5), where time reversal makes them meet, and 63 meV higher than the band there. That is more than the splitting, so the edge has been moved by something else, and no linear coefficient describes it.", "Spins at the conduction edge: the band's two branches lie within 1 meV of each other. Near Γ they part by 2αk, with a linear coefficient α of 0.12 eV Å along [1 0 0] and next to nothing across it. The spins keep mostly to one axis, along [0 1 0]. Their component along it makes up 94% of their squared length, with each direction of k weighted by its splitting squared. Rashba's pattern makes up 73% of the spins' squared length, with the same weights."]}, "run_times": {"this_property": ["r²SCAN single point, 2 runs (12 atoms): 12 s (48 k-points) and 19 s (200 k-points) on 4 vCPUs (Intel Xeon).", "r²SCAN single point with band energies, 2 runs (12 atoms, 48 k-points): 13 s (bands at 22 k-points) and 21 s (bands at 66 k-points) on 4 vCPUs.", "r²SCAN+SOC single point with band energies (12 atoms, 48 k-points, with a search for the band edges over many further k-points): 25 s on 16 vCPUs (AMD EPYC).", "Together these used 11 vCPU-minutes."]}}